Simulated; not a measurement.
{"formula": "Ba3GaSb3", "space_group": "Cmce", "property": "spin–orbit splittings at the band edges", "method": {"name": "r²SCAN with spin–orbit coupling", "program": "dft", "known_error": "In our tests on 11 semiconductors with no atom heavier than tellurium, r²SCAN's split-off energies were typically 5% under the measured ones (in Carrier and Wei, arXiv:cond-mat/0403409), while its gaps are usually too narrow, and its spin splittings have had only one test against measurement (Sakano et al., arXiv:1205.3005)."}, "notes": ["The bands, and so the gap, were made self-consistent with spin–orbit coupling, with no atom moved.", "The crystal has an inversion, which with time reversal keeps every level twofold, so no band's spins are split.", "The remaining notes are on the crystal's structure and ground state.", "The ground state's band edges weren't searched for again with spin–orbit coupling, so its gap with that may be too wide. The ground state's two gaps alone don't show whether spin–orbit coupling has inverted the bands.", "With spin–orbit coupling a gap in r²SCAN+rVV10 is usually too narrow, unless the bands are inverted, so it needn't be nearer the real one than the gap without."], "caution": "Some of these results are doubtful; see the notes after them.", "structure": {"cell": {"a": 21.174, "b": 7.173, "c": 14.106}, "sites": [["Ba", "8f", 0, 0.192, 0.1448], ["Ba", "16g", 0.1734, 0.1996, 0.8719], ["Ga", "8d", 0.4135, 0, 0], ["Sb", "8f", 0, 0.2018, 0.3975], ["Sb", "16g", 0.1597, 0.2033, 0.6205]], "relaxed_in": "r²SCAN+rVV10", "starting_structure": "a calculated one from the Alexandria database"}, "values": {"r²SCAN_gap_without_the_coupling_eV": 0.44, "r²SCAN_gap_with_the_coupling_eV": 0.27, "valence_top_at": "Γ", "conduction_bottom_at": "Γ", "valence_spin_splitting_meV": 0, "valence_spin_splitting_coefficient_α_eV_Å": 0, "conduction_spin_splitting_meV": 0, "conduction_spin_splitting_coefficient_α_eV_Å": 0}, "ground_state": {"method": "r²SCAN+rVV10", "program": "dft", "energy_above_hull_meV_per_atom": 0, "magnetic_order": "none"}, "notes_on_the_results": {"notes": ["In so narrow a gap the coupling may have inverted the bands, which this calculation doesn't check.", "Without the coupling, the valence edge at Γ has three levels within 125 meV. With it, the second pair of levels there lies 82 meV lower than the first, and the third 195 meV lower. The closest fit to one threefold level has a split-off energy of 125 meV. That doesn't count as a value, since without the coupling another level lies only 24 meV beyond them, and may be among those pairs.", "Without the coupling, the conduction edge isn't a threefold level that lies clear of the other bands, so it gets no split-off energy.", "The remaining notes are on the crystal's structure and ground state.", "In r²SCAN+rVV10, a gap as narrow as this crystal's is often half the real one, or less."]}, "run_times": {"this_property": ["r²SCAN single point (28 atoms, 12 k-points): 32 s on 4 vCPUs (Intel Xeon).", "r²SCAN single point (28 atoms, 48 k-points): 12 s on 16 vCPUs (AMD EPYC).", "r²SCAN single point with band energies, 2 runs (28 atoms, 24 k-points): 8 s (bands at 4 k-points) and 24 s (bands at 49 k-points) on 16 vCPUs (AMD EPYC).", "r²SCAN+SOC single point with band energies (28 atoms, 16 k-points, with a search for the band edges over many further k-points): 36 s on 16 vCPUs (AMD EPYC).", "Together these used 23 vCPU-minutes."]}}